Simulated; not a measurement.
{"formula": "Ba2Sr3CaS6", "space_group": "C2/m", "property": "infrared spectrum", "method": {"name": "r²SCAN+rVV10, from the harmonic vibrations at Γ and the Born charges, with the response to a field in r²SCAN", "program": "dft", "known_error": "In our tests of r²SCAN on 200 measured infrared and Raman lines of 41 crystals, half of the frequencies were within 1.6% and nine in ten within 7%, soft ones worst, but no intensity was compared with a measurement."}, "notes": ["By symmetry, the optical modes are 7Ag + 8Bg, seen in Raman spectra alone; and 7Au + 11Bu, seen in infrared spectra alone.", "Only a few kinds of bond are examined in naming a mode's motion, so it may also stretch others.", "The lines are at their harmonic, transverse frequencies. Stability away from Γ wasn't calculated. Intensities are areas, averaged over directions and for a mole of the formula as it's written. A relative one has the largest as 100, and is null where symmetry forbids the line. Brackets give the direction of the field that is absorbed. Only the main shares of the kinetic energy are given.", "The remaining notes are on the crystal's structure and ground state.", "The gap in r²SCAN+rVV10 is typically 20 to 30% too narrow, by our tests."], "caution": "Some of these results are doubtful; see the notes after them.", "values": {"infrared_active_lines": 18, "strongest_line_cm-1": 153, "its_intensity_km_per_mol": 728, "total_intensity_km_per_mol": 4494, "highest_polar_longitudinal_frequency_cm-1": 294, "lines": [{"frequency_cm-1": 86, "symmetry": "Bg", "relative_intensity": null, "raman_active": true, "kinetic_energy": "Ba 92%"}, {"frequency_cm-1": 91, "symmetry": "Bu (⊥ b)", "relative_intensity": 0, "raman_active": false, "kinetic_energy": "Sr 59%, Ba 38%"}, {"frequency_cm-1": 94, "symmetry": "Au (∥ b)", "relative_intensity": 0, "raman_active": false, "kinetic_energy": "Ba 49%, Sr 48%"}, {"frequency_cm-1": 95, "symmetry": "Bg", "relative_intensity": null, "raman_active": true, "kinetic_energy": "Ba 74%, Sr 20%"}, {"frequency_cm-1": 95, "symmetry": "Ag", "relative_intensity": null, "raman_active": true, "kinetic_energy": "Ba 71%, Sr 22%"}, {"frequency_cm-1": 105, "symmetry": "Bu (⊥ b)", "relative_intensity": 7, "raman_active": false, "kinetic_energy": "Sr 79%"}, {"frequency_cm-1": 108, "symmetry": "Bu (⊥ b)", "relative_intensity": 4, "raman_active": false, "kinetic_energy": "Ba 33%, Ca 30%, Sr 27%"}, {"frequency_cm-1": 110, "symmetry": "Bg", "relative_intensity": null, "raman_active": true, "kinetic_energy": "Sr 86%"}, {"frequency_cm-1": 122, "symmetry": "Bu (⊥ b)", "relative_intensity": 2, "raman_active": false, "kinetic_energy": "Sr 63%, Ca 16%, Ba 16%"}, {"frequency_cm-1": 128, "symmetry": "Au (∥ b)", "relative_intensity": 1, "raman_active": false, "kinetic_energy": "Sr 79%, Ca 16%"}, {"frequency_cm-1": 131, "symmetry": "Ag", "relative_intensity": null, "raman_active": true, "kinetic_energy": "Sr 76%, Ba 23%"}, {"frequency_cm-1": 137, "symmetry": "Bg", "relative_intensity": null, "raman_active": true, "kinetic_energy": "Sr 79%"}, {"frequency_cm-1": 145, "symmetry": "Bg", "relative_intensity": null, "raman_active": true, "kinetic_energy": "S 97%", "motion": "stretches Sr–S and Ca–S"}, {"frequency_cm-1": 146, "symmetry": "Bu (⊥ b)", "relative_intensity": 75, "raman_active": false, "kinetic_energy": "S 74%, Sr 16%", "motion": "stretches Sr–S"}, {"frequency_cm-1": 149, "symmetry": "Au (∥ b)", "relative_intensity": 86, "raman_active": false, "kinetic_energy": "S 67%, Sr 19%", "motion": "stretches Sr–S"}, {"frequency_cm-1": 151, "symmetry": "Ag", "relative_intensity": null, "raman_active": true, "kinetic_energy": "S 98%", "motion": "stretches Sr–S and Ca–S"}, {"frequency_cm-1": 153, "symmetry": "Bu (⊥ b)", "relative_intensity": 100, "raman_active": false, "kinetic_energy": "S 62%, Ca 27%", "motion": "stretches Ca–S and Sr–S"}, {"frequency_cm-1": 168, "symmetry": "Au (∥ b)", "relative_intensity": 27, "raman_active": false, "kinetic_energy": "Ca 69%, S 18%", "motion": "stretches Ca–S"}, {"frequency_cm-1": 174, "symmetry": "Bu (⊥ b)", "relative_intensity": 39, "raman_active": false, "kinetic_energy": "Ca 67%, S 21%", "motion": "stretches Ca–S"}, {"frequency_cm-1": 184, "symmetry": "Bu (⊥ b)", "relative_intensity": 2, "raman_active": false, "kinetic_energy": "Sr 48%, Ca 37%"}, {"frequency_cm-1": 201, "symmetry": "Ag", "relative_intensity": null, "raman_active": true, "kinetic_energy": "S 99%", "motion": "stretches Sr–S"}, {"frequency_cm-1": 202, "symmetry": "Bg", "relative_intensity": null, "raman_active": true, "kinetic_energy": "S 96%", "motion": "stretches Sr–S"}, {"frequency_cm-1": 205, "symmetry": "Bu (⊥ b)", "relative_intensity": 69, "raman_active": false, "kinetic_energy": "S 90%", "motion": "stretches Sr–S"}, {"frequency_cm-1": 208, "symmetry": "Au (∥ b)", "relative_intensity": 71, "raman_active": false, "kinetic_energy": "S 88%", "motion": "stretches Sr–S"}, {"frequency_cm-1": 209, "symmetry": "Ag", "relative_intensity": null, "raman_active": true, "kinetic_energy": "S 98%", "motion": "stretches Sr–S"}, {"frequency_cm-1": 209, "symmetry": "Bg", "relative_intensity": null, "raman_active": true, "kinetic_energy": "S 93%", "motion": "stretches Sr–S"}, {"frequency_cm-1": 213, "symmetry": "Bu (⊥ b)", "relative_intensity": 73, "raman_active": false, "kinetic_energy": "S 87%", "motion": "stretches Sr–S"}, {"frequency_cm-1": 217, "symmetry": "Bu (⊥ b)", "relative_intensity": 41, "raman_active": false, "kinetic_energy": "S 90%", "motion": "stretches Sr–S"}, {"frequency_cm-1": 218, "symmetry": "Bg", "relative_intensity": null, "raman_active": true, "kinetic_energy": "S 88%", "motion": "stretches Sr–S"}, {"frequency_cm-1": 229, "symmetry": "Au (∥ b)", "relative_intensity": 19, "raman_active": false, "kinetic_energy": "S 98%", "motion": "stretches Sr–S"}, {"frequency_cm-1": 231, "symmetry": "Ag", "relative_intensity": null, "raman_active": true, "kinetic_energy": "S 97%", "motion": "stretches Sr–S"}, {"frequency_cm-1": 233, "symmetry": "Au (∥ b)", "relative_intensity": 0, "raman_active": false, "kinetic_energy": "S 97%", "motion": "stretches Sr–S"}, {"frequency_cm-1": 254, "symmetry": "Ag", "relative_intensity": null, "raman_active": true, "kinetic_energy": "S 99%", "motion": "stretches Sr–S"}]}, "structure": {"cell": {"a": 7.473, "b": 12.942, "c": 7.46, "beta": 109.53}, "sites": [["Ba", "4g", 0, 0.1667, 0], ["Sr", "2c", 0, 0, 0.5], ["Sr", "4h", 0, 0.3332, 0.5], ["Ca", "2b", 0, 0.5, 0], ["S", "4i", 0.2681, 0, 0.2525], ["S", "8j", 0.2442, 0.3412, 0.2561]], "relaxed_in": "r²SCAN+rVV10", "starting_structure": "a calculated one from the Alexandria database"}, "ground_state": {"method": "r²SCAN+rVV10", "program": "dft", "energy_above_hull_meV_per_atom": 36, "magnetic_order": "none"}, "notes_on_the_results": {"notes": ["The second strongest line, at 149 cm⁻¹, is 86% as strong as the strongest, so a small error could make them change places.", "The Born charges, as means over directions and each element's atoms, are 2.58 for Ba, 2.38 for Sr, 2.33 for Ca and −2.44 for S."]}, "run_times": {"this_property": ["r²SCAN+rVV10 finite-difference Γ-point phonons with their ground state (12 atoms, 60 k-points): 95 s on 16 vCPUs (AMD EPYC).", "r²SCAN DFPT permittivity and Born charges with their ground state (12 atoms, 60 k-points, further k-points of its own for the field's response): 24 s on 16 vCPUs (AMD EPYC).", "Together these used 32 vCPU-minutes."]}}